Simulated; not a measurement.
{"formula": "SrCaGa4O8", "space_group": "Imm2", "property": "refractive index and optical absorption", "method": {"name": "r²SCAN by independent particles, moved to HSE06's gap, without excitons, local fields, phonons or spin–orbit coupling", "program": "dft", "known_error": "In our tests on 54 crystals with direct gaps over 1.2 eV, it missed the refractive index measured below the gap by 3% on average, while Abbe numbers were about a quarter too high, and absorption near the edge was often only half the measured."}, "notes": ["The remaining notes are on the crystal's structure and ground state.", "The gap in r²SCAN is typically 20 to 30% too narrow, by our tests."], "structure": {"cell": {"a": 8.07, "b": 9.107, "c": 5.145}, "sites": [["Sr", "2a", 0, 0, 0], ["Ca", "2b", 0, 0.5, 0.4374], ["Ga", "8e", 0.2124, 0.333, 0.9683], ["O", "4c", 0.1871, 0, 0.5943], ["O", "4d", 0, 0.3252, 0.0955], ["O", "8e", 0.2104, 0.3398, 0.6103]], "relaxed_in": "r²SCAN", "starting_structure": "a calculated one, made by putting other elements into a structure from the Materials Project or the Crystallography Open Database and relaxing it with the learned potential PET-OMat"}, "values": {"refractive_index_at_long_wavelengths": 1.76, "electronic_permittivity": 3.11, "refractive_index_at_589_nm": 1.79, "refractive_index_at_589_nm_by_polarisation": {"along a": 1.76, "along b": 1.8, "along c": 1.8}, "birefringence_at_long_wavelengths": 0.04, "birefringence_at_589_nm": 0.043, "abbe_number": 41, "onset_of_direct_absorption_at_1_per_μm_eV": 4.82, "onset_above_band_gap_eV": 0.07, "onset_of_direct_absorption_at_10_per_μm_eV": 5.39, "direct_absorption_at_589_nm_per_μm": 0, "efficiency_of_an_ideal_solar_cell_0.5_μm_thick_by_direct_absorption_percent": 0.0}, "ground_state": {"method": "r²SCAN", "program": "dft", "energy_above_hull_meV_per_atom": 12, "magnetic_order": "none"}, "notes_on_the_results": {"notes": ["Every transition is moved up by 1.09 eV, which makes the least direct gap 4.76 eV, as in HSE06. That is also its band gap.", "The transition across r²SCAN's least direct gap, at Γ, is allowed: its Kane energy 2|p|²/m is 1.82 eV, as a mean over polarisations (5.5 along a, 0.00 along b and 0.00 along c). Another strong transition lies only 0.15 eV higher, and isn't counted.", "Some polarisation reaches 1 per μm at 4.76 eV, and at 4.91 eV all of them do, a spread of 0.14 eV. By axis, it is first reached at 4.76 eV along a, 4.91 eV along b and 4.88 eV along c.", "Up to 12 eV, the mean ε₂, smoothed, has peaks of 2.9 at 9.0 eV and 3.2 at 10.3 eV.", "The onsets share the error of HSE06's gap. In our tests on crystals other than halides to which it gave 4 to 6 eV, HSE06 missed 14 measured band gaps by 0.4 eV on average, nearly always too narrow, and 28 edges of absorption by as much, either way."]}, "run_times": {"this_property": ["HSE06 single point with band energies (14 atoms, 32 k-points, bands at 1 k-point): 23 s on 16 vCPUs (AMD EPYC).", "r²SCAN single point with independent-particle optics, 2 runs (14 atoms, 96 k-points): 26 s (1 k-point for the optics, 35 empty bands) and 3.5 min (52 empty bands) on 4 vCPUs (AMD EPYC).", "Together these used 22 vCPU-minutes."]}}